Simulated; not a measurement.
{"title": "A matched pair for the selective deposition of HfO₂: HfCl₄, with no inhibitor, on H-terminated Si and on SiO₂", "precursor": "HfCl₄ [hafnium tetrachloride]", "series": ["Selective deposition: HfCl₄ [hafnium tetrachloride], with no inhibitor, on two surfaces. The first is each member in turn, and the second is amorphous SiO₂ with 4.1 OH per nm²", "Selective deposition: each precursor, with no inhibitor, on two surfaces. The first is Si(100)-(2×1), with one H on each dimer atom, and the second is amorphous SiO₂ with 4.1 OH per nm²"], "method": "Plane-wave PAW DFT, on periodic slabs. Learned potentials quenched any glass and proposed the poses and paths, and r²SCAN+rVV10 refined the lowest, so it gives the structures, bond lengths and charges. The other functionals' energies are single points on those structures, with hybrids only where the slab has a gap. A lower pose or path may exist, and only a few sorts of first reaction were searched.", "known_errors": "Such calculations failed our test of whether they predict a measured selectivity. A kinetic rule, which we fixed beforehand, turned their energies into a call of growth on one surface, on the other, or with no selectivity. It was right for 22 of 50 published cases (44%), where always saying “no selectivity” is right for 25. Of the 25 selective cases it got 6 and had 3 backwards, and it called 9 of the other 25 selective. Where all the functionals agreed it was right for 19 of 38. On 24 further cases it got 11, as does that same guess. This tests the slabs, the energies and that rule together, and says nothing of any one energy's accuracy. The simpler comparisons of rates that are given here weren't tested themselves, and neither they nor the methods' agreement should be read as a forecast of whether or where a film grows. Each surface is one small, ideal patch, which is taken to stay as it is. A rate is that of the most reactive site that was found, however scarce, so a face with few such sites can seem as reactive as one with many. Steps, grain boundaries, dirt, later reactions, the precursor's decomposition in the gas and the growth of nuclei are left out, so a ratio of first steps' rates isn't a film's selectivity. This method's transition states missed our check against measurements: r²SCAN+rVV10 put 18 of 19, mostly of small molecules on silicon and metals, lower against the gas than experiments do, and was off by 0.38 eV on average (76% of their mean size, or 3.7 decades in a rate at 250 °C), and rev-vdW-DF2 by 0.30 eV (59%). A second check judged r²SCAN+rVV10's mean errors by pass marks that we fixed beforehand. Its measurements are mostly of small molecules, and its desorptions mostly of weakly bound ones, near 200 K. The 55 free-energy barriers to desorption from metals were 22% off, mostly too high, which passes, but is no better than guessing one value for all (rev-vdW-DF2 was 30% off, mostly too low, and misses). Without Au and Ag r²SCAN+rVV10's error is 32%, which would miss. The 31 on bare oxides and graphite were 18% off, which passes (rev-vdW-DF2 was 29% off, and misses). The 20 prefactors of desorption were 1.5 decades off, mostly too high, which only just passes, but is no better than guessing one value for all. The 16 free-energy barriers to a first reaction on metals were 26% off, mostly too low, which misses (rev-vdW-DF2 was 26% off, mostly too low, and misses). The 14 free-energy barriers to a layer's decomposition on metals were 51% off, mostly too high, which misses, and is no better than guessing one value for all (rev-vdW-DF2 was 50% off, and misses). The worst was four times too high, in a perfect layer that left its fragments no free site, and 3 more layers gave no value. The 10 chances that a precursor reacts at a collision were 4.2 decades off, too high in 8, which misses, and is no better than guessing one value for all (rev-vdW-DF2 was 4.0 decades off, too high in 8, and misses). About half of those references are our estimates from the dose that saturates a face, whereas the calculation is for its best site. The 12 chances that H₂ or CH₄ reacts at a collision with a metal were 1.6 decades off, too high in 12, which passes (rev-vdW-DF2 was 1.0 decades off, too high in 10, and passes). The 43 full layers' densities were 27% off, which misses. On metals the outcome was right for 42 of 43 molecules that react on heating, and 18 of 27 that leave whole, which misses. Another 5 of its slowest cases hadn't ended. No rate was checked for a precursor of Mo, Ru or Hf, on a native oxide, or for any precursor on a layer. Our H-terminated Si(100) is taken to keep all its H, but a dimer's loss of H₂ costs only 2.2 eV on average in r²SCAN+rVV10. So a hot face has some bare dimers, whose reactions are left out, and can outweigh those that are given. The SiO₂ slab isn't in its lowest form. The values here count from the slab as it was prepared, unless they say otherwise.", "definitions": "Energies are electronic ones, in eV, with no zero-point term. A binding energy, a top and a reaction energy count from the surface and the molecule apart, and are negative where they lie lower. A reaction's top is its highest saddle, or what stands in for one, and its products may lie higher still. Its barrier is that top above the whole molecule's bound state, as it's given. No barrier was searched between that state and the gas or a path's start, so the desorption barrier is taken as the binding's size. A reaction's values are those of the site where its path was followed, and its product may lie lower at another. A table of the fastest reaction's rates takes each method's own fastest at each temperature. A star marks what is bound to the surface, and ·H a molecule or ligand that has taken up a hydrogen.", "rates": {"about": "Rates are by transition-state theory, from each named method's energies on r²SCAN+rVV10's structures, with a value for each temperature. The spread is the range of the methods' logarithms. rev-vdW-DF2 and optB88-vdW are close kin, so their agreement shows little. Gases are ideal, with their translation, rigid rotation, symmetry number and spin. Calculated vibrations are r²SCAN+rVV10's harmonic ones, of the whole molecule and of the surface's light atoms that it engages. A small imaginary one counts as real, and any under 50 cm⁻¹ is raised to that. Estimated vibrations come from a rule of ours, which turns a gas's rigid motions into soft vibrations and is fitted to calculated ones, so their prefactors are only typical ones. On 919 calculated states, most of them outside that fit, it misses the free energy's thermal part by 12% on average (about 13-fold in a rate at 280 °C), and by far more with bulky ligands, so it's shifted to match a like calculated state where there is one. Every site is taken to cover 0.2 nm², to match the calculated one, to ignore its neighbours and to trap each molecule that strikes it while it's empty. Desorption follows from that by detailed balance. “At once” marks a constant over kT/h, about 10¹³ s⁻¹, where this theory fails and no spread is given. A reaction's rate is how fast an unreacted site is converted for good, if that were its only reaction. A product can fall back until its by-product leaves, or until a further step uses it up, which is assumed to take a second. Only the time that a site spends unreacted is counted, so a rate can exceed that step's. The rate includes the wait for a molecule, so it can't exceed the collisions, and methods that all reach that limit may still differ on the barrier. Tunnelling, other conformers and a weakly bound molecule's free gliding are left out, so the spread isn't the whole error. These are single steps on an ideal face, and not rates of growth.", "celsius": [150, 250, 350], "pressures_Pa": {"precursor": 10}}, "surfaces": {"H-terminated Si": {"is": "Si(100)-(2×1), with one H on each dimer atom", "note": "This is the flat monohydride, whereas a wafer that was last cleaned in HF is rougher and richer in H.", "slab's_band_edges_from_the_vacuum_eV": {"r²SCAN+rVV10": {"highest_filled": -5.24, "lowest_empty": -3.56}, "HSE06-D3(BJ)": {"highest_filled": -5.49, "lowest_empty": -3.37}}}, "SiO₂": {"is": "amorphous SiO₂ with 4.1 OH per nm²", "note": "This is one patch of 1.5 nm² of one glass, whose sites differ from each other and from other patches'. It has strained small rings, and hollows about 5 Å deep.", "slab's_band_edges_from_the_vacuum_eV": {"r²SCAN+rVV10": {"highest_filled": -8.15, "lowest_empty": -1.93}, "HSE06-D3(BJ)": {"highest_filled": -9.09, "lowest_empty": -1.75}}}}, "precursor_on_the_clean_surfaces": {"H-terminated Si": {"cell": "1.18 nm², 80 atoms before the gas, 2×2 k-points and 510 eV", "whole_molecule": {"held_by": "no bond or hydrogen bond, going by distances", "shortest_distances_Å": {"its Hf to the face's H": 2.32}, "binding_energy_eV": {"r²SCAN+rVV10": -0.46, "rev-vdW-DF2": -0.42, "optB88-vdW": -0.57, "HSE06-D3(BJ)": -0.69, "ωB97M-V": -0.58, "spread": "0.27 eV (59%)"}, "vibrations": "calculated", "desorption": {"log10_prefactor_per_second_at_250_C": 16.2, "log10_rate_constant_per_second": {"r²SCAN+rVV10": [12.1, 12.9, "at once"], "rev-vdW-DF2": [12.5, "at once", "at once"], "optB88-vdW": [10.7, 11.8, 12.5], "HSE06-D3(BJ)": [9.2, 10.6, 11.5], "ωB97M-V": [10.5, 11.6, 12.4], "spread": [3.3, null, null]}}}, "fastest_reaction_by_r²SCAN+rVV10_at_250_C": {"equation": "Si–H* + HfCl₄ → Si–Cl* + HfHCl₃", "sort": "a swap of its Cl for the hydrogen of the face's Si–H", "lengths_at_its_top_Å": {"Si–H, parting": 1.91, "Si–Cl, forming": 2.27, "Hf–H, forming": 1.89}, "barrier_eV": {"r²SCAN+rVV10": 1.17, "rev-vdW-DF2": 1.11, "optB88-vdW": 1.16, "HSE06-D3(BJ)": 1.15, "ωB97M-V": 1.27, "spread": "0.16 eV (14%)"}, "top_eV": {"r²SCAN+rVV10": 0.71, "rev-vdW-DF2": 0.69, "optB88-vdW": 0.59, "HSE06-D3(BJ)": 0.46, "ωB97M-V": 0.69, "spread": "0.25 eV (35%)"}, "reaction_energy_with_the_by_product_in_the_gas_eV": {"r²SCAN+rVV10": 1.2, "rev-vdW-DF2": 1.11, "optB88-vdW": 1.1, "HSE06-D3(BJ)": 1.09, "ωB97M-V": 1.08, "spread": "0.12 eV (10%)"}, "desorption_barrier_of_the_by_product_eV": {"r²SCAN+rVV10": 0.69, "rev-vdW-DF2": 0.59, "optB88-vdW": 0.7, "HSE06-D3(BJ)": 0.87, "ωB97M-V": 0.74, "spread": "0.28 eV (41%)"}, "vibrations": "calculated", "log10_prefactor_per_second_at_250_C": 12.0}, "log10_rate_of_the_fastest_reaction_per_site_per_second": {"r²SCAN+rVV10": [-9.7, -7.8, -6.6], "rev-vdW-DF2": [-9.4, -7.6, -6.5], "optB88-vdW": [-8.3, -6.7, -5.6], "HSE06-D3(BJ)": [-7.8, -5.7, -4.6], "ωB97M-V": [-9.3, -7.6, -6.4], "spread": [1.9, 2.1, 2.0]}, "other_reactions": [{"equation": "Si–H* + HfCl₄ → Si–HfCl₃* + HCl", "r²SCAN+rVV10": {"top_eV": 1.24, "reaction_energy_with_the_by_product_in_the_gas_eV": 1.43}}]}, "SiO₂": {"cell": "1.45 nm², 101 atoms before the gas, 1×1 k-points and 540 eV", "whole_molecule": {"held_by": "2 bonds between its Hf and the face's O and 2 hydrogen bonds between its Cl and the face's H", "shortest_distances_Å": {"its Hf to the face's O": 2.32, "its Cl to the face's H": 2.36}, "its_most_stretched_bond": "Hf–Cl, by 6%", "bader_charge_of_the_bound_molecule_e": -0.04, "binding_energy_eV": {"r²SCAN+rVV10": -1.32, "rev-vdW-DF2": -1.03, "optB88-vdW": -1.28, "HSE06-D3(BJ)": -1.36, "ωB97M-V": -1.44, "spread": "0.41 eV (31%)"}, "vibrations": "calculated", "desorption": {"log10_prefactor_per_second_at_250_C": 17.4, "log10_rate_constant_per_second": {"r²SCAN+rVV10": [3.0, 5.7, 7.6], "rev-vdW-DF2": [6.4, 8.5, 9.9], "optB88-vdW": [3.5, 6.2, 8.0], "HSE06-D3(BJ)": [2.5, 5.4, 7.3], "ωB97M-V": [1.6, 4.6, 6.7], "spread": [4.8, 3.9, 3.2]}}}, "fastest_reaction_by_r²SCAN+rVV10_at_250_C": {"equation": "O–H* + HfCl₄ → O–HfCl₃* + HCl", "sort": "exchange of its Cl with the face's O–H", "lengths_at_its_top_Å": {"O–H, parting": 1.39, "H–Cl, forming": 1.43, "Hf–O, forming": 2.1}, "barrier_eV": {"r²SCAN+rVV10": 0.59, "rev-vdW-DF2": 0.57, "optB88-vdW": 0.59, "HSE06-D3(BJ)": 0.63, "ωB97M-V": 0.72, "spread": "0.15 eV (25%)"}, "top_eV": {"r²SCAN+rVV10": -0.73, "rev-vdW-DF2": -0.47, "optB88-vdW": -0.69, "HSE06-D3(BJ)": -0.73, "ωB97M-V": -0.72, "spread": "0.26 eV (36%)"}, "reaction_energy_with_the_by_product_in_the_gas_eV": {"r²SCAN+rVV10": -0.56, "rev-vdW-DF2": -0.43, "optB88-vdW": -0.59, "HSE06-D3(BJ)": -0.66, "ωB97M-V": -0.67, "spread": "0.24 eV (43%)"}, "desorption_barrier_of_the_by_product_eV": {"r²SCAN+rVV10": 0.5, "rev-vdW-DF2": 0.4, "optB88-vdW": 0.49, "HSE06-D3(BJ)": 0.43, "ωB97M-V": 0.49, "spread": "0.10 eV (20%)"}, "vibrations": "calculated", "log10_prefactor_per_second_at_250_C": 12.5}, "log10_rate_of_the_fastest_reaction_per_site_per_second": {"r²SCAN+rVV10": [4.2, 4.1, 4.0], "rev-vdW-DF2": [4.1, 3.7, 3.1], "optB88-vdW": [4.2, 4.1, 4.0], "HSE06-D3(BJ)": [4.2, 4.1, 4.0], "ωB97M-V": [4.1, 4.1, 4.0], "spread": [0.1, 0.4, 0.9]}}}, "comparison": {"about": "These are calculated steps on ideal slabs, and no forecast of whether or where a film grows, even where the methods agree. A rule that we built on such steps called 22 of 50 published cases of selective deposition rightly (44%), where always saying “no selectivity” gets 25. What follows comes from the same states as the rates above. The precursor's uptake is how often an empty site gains it for at least a second. Where the bound molecule stays that long, every collision is assumed to count, less any that a calculated saddle before that state turns back. Otherwise it's the collisions times the chance of its likeliest reaction that leaves its central atom there. It has a range where a product can fall back or carry that atom off, or where the whole molecule, if it ignored its neighbours, would fill most sites but leaves within a second, as the further step that uses that state up takes a second or no time. Where r²SCAN+rVV10 has a by-product leave within that second, its calculated exit is the further step, and gives no range.", "log10_of_the_precursor's_uptake_on_H-terminated Si_over_that_on_SiO₂": {"r²SCAN+rVV10": ["-20.1 to -13.7", "-17.1 to -11.9", "-15.0 to -10.7"], "rev-vdW-DF2": ["-19.7 to -13.4", "-16.4 to -11.3", "-13.8 to -9.5"], "optB88-vdW": ["-18.9 to -12.3", "-16.1 to -10.8", "-14.2 to -9.7"], "HSE06-D3(BJ)": ["-16.5 to -10.7", "-14.2 to -9.5", "-12.5 to -8.6"], "ωB97M-V": ["-20.3 to -13.4", "-17.3 to -11.7", "-15.1 to -10.5"], "spread": [3.8, 3.1, 2.6]}, "at_250_C": "By r²SCAN+rVV10, on H-terminated Si the precursor is taken up by reacting (Si–H* + HfCl₄ → Si–HfCl₃* + HCl), at under 10^-10 s⁻¹, or at about 10^-8 s⁻¹ if the product of another path (Si–H* + HfCl₄ → Si–Cl* + HfHCl₃), which can fall back or desorb, is used up at once. On SiO₂ the precursor is taken up by reacting (O–H* + HfCl₄ → O–HfCl₃* + HCl), at about 10^4 s⁻¹. Its calculated uptake is at least tenfold faster on SiO₂ by all 5 methods."}, "run_times": {"about": "Measured hours of all the calculations that this pair draws on, most of which other records share. A card is a GPU.", "programs": ["dft", "dft", "PET-MAD-S 1.6.0", "simple-dftd3 1.7"], "r²SCAN+rVV10": {"core_hours": 44.05}, "rev-vdW-DF2": {"core_hours": 3.28}, "optB88-vdW": {"core_hours": 3.74}, "HSE06-D3(BJ)": {"core_hours": 0.24, "card_hours": 0.06}, "ωB97M-V": {"core_hours": 0.6, "card_hours": 0.17}, "searches, and other runs": {"core_hours": 66.03, "card_hours": 0.07}}}